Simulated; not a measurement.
{"formula": "SmRhO3", "space_group": "Pnma", "property": "lattice thermal conductivity", "of": {"temperature_K": 600}, "method": {"name": "the phonons' Boltzmann equation with three-phonon, four-phonon and isotope scattering, and wave-like tunnelling between branches, on forces from r²SCAN", "program": "Our DFT code, phono3py 4.13 and FourPhonon 1.3, with our own scripts for the force constants", "known_error": "In our test of r²SCAN near 300 K on 44 crystals that are bonded in three dimensions, it lay typically 13% above single crystals' measured values and 50% above polycrystals', and one in ten was off by a factor of 2."}, "notes": ["The conductivity is a mean over directions, for the perfect lattice as it is at 0 K, whether or not that survives to this temperature.", "The force constants were fitted to the forces in 70 randomly displaced supercells, with Born charges found by perturbation theory in our DFT code with r²SCAN.", "The strongest bonds set the cubic forces' share, which says little of a loosely held atom.", "The carriers' medians are weighted by the heat that each mode carries, and that of the free path needn't be the product of the other two. These medians follow whichever modes still carry the heat, so more scattering can raise them.", "Branches are counted from the lowest at each wavevector.", "The phonons' mesh has 315 wavevectors, and a listed mode's share of the heat is that of all its equivalent wavevectors together. The modes nearest Γ also stand for the longer waves that the mesh misses, so their shares, and those of the lowest frequencies, depend on the mesh. The four-phonon rates are sampled at random, so the lifetime and share of a mode that is scattered mostly that way can be far off.", "Tunnelling between branches is in the conductivity, and is left out of the shares of the heat and of the medians.", "The 4f levels of Sm, which scatter phonons and hold heat in a real crystal, are left out.", "An element's sites are numbered in the order in which the structure lists them.", "Wavevectors q are in the reciprocal axes of the conventional cell.", "Our tests of these vibrations against measurement had no crystal with a partly filled 4f shell in the core.", "The remaining notes are on the crystal's structure and ground state.", "Sm is calculated as trivalent, with its 4f electrons held in the core, so their moment and levels are left out. Its PAW file is pslibrary's, regenerated with an added f projector that was set by agreement with VASP.", "Sm's empty 4f level may really lie below the conduction band, and narrow the gap."], "caution": "The crystal's structure or ground state is in some doubt; see the notes after the results.", "values": {"conductivity_W_per_m_K": 3.6, "conductivity_by_axis_W_per_m_K": {"a": 4.2, "b": 3.3, "c": 3.3}, "isotopically_pure_conductivity_W_per_m_K": 3.6, "conductivity_in_100_nm_grains_W_per_m_K": 3.0, "conductivity_by_axis_within_one_100_nm_grain_W_per_m_K": {"a": 3.3, "b": 2.9, "c": 2.7}, "frequency_below_which_heat_is_carried_in_100_nm_grains_cm-1": {"50%": 82, "90%": 310}, "percent_of_heat_by_the_lowest_three_branches_in_100_nm_grains": 53, "lattice_thermal_diffusivity_mm2_per_s": 1.1, "isochoric_heat_capacity_MJ_per_m3_K": 3.27, "heat_carriers": {"median_free_path_nm": 12, "median_speed_km_per_s": 2.7, "median_lifetime_ps": 4.2, "percent_of_heat_capacity_that_carries_half_the_heat": 1.1}, "frequency_below_which_heat_is_carried_cm-1": {"50%": 72, "90%": 236}, "percent_of_heat_by_frequency_cm-1": {"0 to 50": 24, "50 to 100": 41, "100 to 150": 6, "150 to 200": 15, "200 to 250": 5, "250 to 300": 1, "300 to 350": 1, "350 to 400": 2, "400 to 450": 2, "over 450": 4}, "percent_of_heat_by_branch": {"1": 21, "2": 16, "3": 24, "4": 2, "5": 2, "6": 1, "7 to 60": 33}, "modes_that_carry_the_most_heat": [{"branch": 3, "at": "q = (1/7, 0, 0)", "equivalent_wavevectors": 2, "frequency_cm-1": 51, "speed_km_per_s": 6.0, "lifetime_ps": 21, "percent_of_heat": 5.2}, {"branch": 3, "at": "q = (0, 0, 1/9)", "equivalent_wavevectors": 2, "frequency_cm-1": 38, "speed_km_per_s": 5.3, "lifetime_ps": 31, "percent_of_heat": 4.7}, {"branch": 3, "at": "q = (1/7, 0, 1/9)", "equivalent_wavevectors": 4, "frequency_cm-1": 69, "speed_km_per_s": 6.0, "lifetime_ps": 8.4, "percent_of_heat": 3.4}, {"branch": 3, "at": "q = (1/7, 1/5, 0)", "equivalent_wavevectors": 4, "frequency_cm-1": 72, "speed_km_per_s": 5.6, "lifetime_ps": 6.7, "percent_of_heat": 2.4}, {"branch": 3, "at": "q = (0, 1/5, 0)", "equivalent_wavevectors": 2, "frequency_cm-1": 53, "speed_km_per_s": 5.7, "lifetime_ps": 8.9, "percent_of_heat": 2.1}, {"branch": 1, "at": "q = (1/7, 0, 1/9)", "equivalent_wavevectors": 4, "frequency_cm-1": 27, "speed_km_per_s": 2.7, "lifetime_ps": 25, "percent_of_heat": 2.1}, {"branch": 3, "at": "q = (1/7, 1/5, 1/9)", "equivalent_wavevectors": 8, "frequency_cm-1": 82, "speed_km_per_s": 5.2, "lifetime_ps": 3.5, "percent_of_heat": 1.9}, {"branch": 1, "at": "q = (0, 1/5, 1/9)", "equivalent_wavevectors": 4, "frequency_cm-1": 34, "speed_km_per_s": 2.9, "lifetime_ps": 18, "percent_of_heat": 1.8}], "heat_capacity_weighted_anharmonic_linewidth_percent_of_frequency": 4.0, "cubic_forces_at_classical_thermal_displacements_percent_of_harmonic": 22, "four_phonon_percent_of_heat_carrying_phonons_scattering": 16, "tunnelling_percent_of_conductivity": 13}, "structure": {"cell": {"a": 5.814, "b": 7.701, "c": 5.298}, "sites": [["Sm", "4c", 0.0806, 0.25, 0.4723], ["Rh", "4a", 0, 0, 0], ["O", "4c", 0.4599, 0.25, 0.6184], ["O", "8d", 0.1938, 0.5557, 0.6813]], "relaxed_in": "r²SCAN", "starting_structure": "a measured one from the Crystallography Open Database"}, "ground_state": {"method": "r²SCAN", "program": "our DFT code", "energy_above_hull_meV_per_atom": 0, "magnetic_order_without_4f_moments": "none"}, "notes_on_the_results": {"notes": ["The conductivity would be 19% higher without four-phonon scattering, and unchanged in the relaxation-time approximation.", "Our own correction for the longest sound waves, which phono3py's mesh samples poorly, gives 12% of the conductivity.", "The grains' walls are taken to scatter every phonon. The conductivity in grains includes 0.46 W/(m K) of tunnelling, which was calculated again with the walls' scattering added to the modes' widths. The values by axis within one grain include tunnelling.", "Tunnelling isn't calculated again for the mean values without four-phonon scattering and with one isotope of each element, but is held at 0.46 W/(m K).", "By the fitted force constants, the lowest optical mode at Γ is 81 cm⁻¹, with 71% of its kinetic energy on Sm, 16% on Rh and 13% on O (12% on O2); and the lowest mode of the waves that double the cell, at q = (0, 1/2, 0), is 57 cm⁻¹, moving the atoms mostly along c, with 54% of its kinetic energy on Sm, 30% on Rh and 15% on O (11% on O2). A mode can be low because its atoms are heavy, so these shares needn't show which atom is held most loosely.", "A separate calculation of its harmonic spectrum, by frozen waves, found no imaginary mode at its own wavevectors.", "The remaining notes are on the crystal's structure and ground state.", "In our tests on compounds of Rh, Ir, Pd, Pt or Au with oxygen or a halogen, so narrow a gap in r²SCAN was typically 45 to 65% narrower than HSE06's, which may itself be too wide."]}, "run_times": {"this_property": ["Drawing of randomly displaced supercells: 2 s on 4 vCPUs (AMD EPYC).", "Our DFT code, r²SCAN single point, 74 runs: from 12 s (60 atoms, 12 k-points) to 61 s (100 atoms, 18 k-points) on 16 vCPUs (AMD EPYC), summing to 28 min.", "Our DFT code, r²SCAN DFPT permittivity and Born charges with their ground state (20 atoms, 96 k-points, 384-point k-mesh for the field's response in a reduced basis): 4.2 min on 16 vCPUs (AMD EPYC).", "phono3py and FourPhonon, phonon Boltzmann transport with three-phonon scattering and randomly sampled four-phonon processes, after a fit of force constants to given forces (20 atoms, 315 three-phonon q-points): 6.6 min on 16 vCPUs (AMD EPYC).", "Together these used 10 vCPU-hours."]}}